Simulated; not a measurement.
{"material": "amorphous Mg₀.₅Si₀.₅O₀.₉₁N₀.₃₉ on GaN", "family": "amorphous insulators on GaN and silicon carbide", "design": {"channel": "GaN", "host": "Mg", "guest": "Si", "share": 0.5, "nitrogen": 0.3}, "what": "one cell of amorphous Mg₀.₅Si₀.₅O₀.₉₁N₀.₃₉", "formula": "Mg28N22O51Si28", "method": "Quenched from the melt with the learned potential PET-MAD, which also gave the vibrations, and relaxed with its cell in r²SCAN (our DFT code). The gap with vibrations is from one snapshot, so its difference from the gap at rest is noisy. A gap is at Γ. It passes over one filled level for every 20 anions, and up to as many empty ones that are spread over fewer than ten atoms. The optical permittivity is from r²SCAN in VASP.", "check_against_measurements": {"summary": "Barriers for holes were compared with 18 photoemission values from three groups, mostly of simple oxides on GaN. A change of insulator within one group's values was 0.63 eV off, against 1.03 eV for predicting no change, but among the metal oxides alone it was hardly better than predicting no change. Barriers for electrons failed the same check (1.6 eV off, no better than no change), and oxynitrides, the interface's own dipole and the other properties are unchecked.", "properties": {"barrier for holes": {"bar": "missed, with an error in a change of 0.63 eV, where 0.5 was allowed and predicting no change gives 1.03", "least_change_taken_as_resolved": "0.65 eV"}}, "failed": {"barrier for electrons": "an error in a change of 1.63 eV, against a bar of 0.50 and 1.60 for predicting no change"}}, "known_limit": "Against 12 measured cases on GaN and SiC, ten of this method's conduction edges were within about 0.8 eV, as often high as low. MgO's was about 3 eV too low, and that of an oxide of Al and Ti 1.5 eV too high. So a change in the barrier for electrons between insulators was no better than predicting none.", "caveats": ["By our own rule, a cell is partly crystallised if its cations' strongest Bragg peak is over half a perfect crystal's. Glassy ones have 0.15 to 0.4 of it, and some lie between.", "The hybrid's gaps of these glasses can miss those of real films by about 2 eV either way. Silica's is 9.9 eV against a measured 8.9 (Afanas'ev and Stesmans, 2000), and MgO's barriers on GaN are 2.3 eV for holes and 0.1 for electrons, against a measured 1.2 and 2.8 (Supardan and colleagues, 2019)."], "quench_ps": 14.4, "partly_crystallised": false, "density_g_cm3": 2.767, "optical_permittivity_zz": 2.928, "gap_ev": {"r2scan": 3.535, "hse06": 4.416, "dielectric_dependent_pbe0": 5.943, "dielectric_dependent_pbe0_with_vibrations": 5.461}, "cations": {"Mg": {"anions_around": 4.536, "median_bond_angstrom": 2.1}, "Si": {"anions_around": 4.0, "median_bond_angstrom": 1.664}}, "largest_force_left_ev_angstrom": 0.046, "structure_from_learned_potential": {"lattice_angstrom": [[11.607, 0.0, 0.0], [0.0, 11.607, 0.0], [0.0, 0.0, 11.607]], "sites_fractional": [["Mg", 0.7992, 0.8206, 0.2323], ["Si", 0.2794, 0.8065, 0.7579], ["Si", 0.4848, 0.5026, 0.6836], ["O", 0.3624, 0.7692, 0.8653], ["O", 0.3128, 0.8828, 0.4293], ["Si", 0.449, 0.4815, 0.9544], ["Mg", 0.5371, 0.786, 0.6343], ["O", 0.25, 0.3833, 0.4223], ["Si", 0.5254, 0.6869, 0.308], ["Si", 0.0755, 0.6414, 0.4541], ["O", 0.2391, 0.3297, 0.6442], ["Si", 0.2208, 0.9902, 0.4373], ["O", 0.0526, 0.7151, 0.9062], ["O", 0.4981, 0.2052, 0.8235], ["Si", 0.0837, 0.4032, 0.1346], ["N", 0.678, 0.0468, 0.9035], ["Mg", 0.7381, 0.8787, 0.9467], ["O", 0.4458, 0.5873, 0.2421], ["N", 0.808, 0.6426, 0.5769], ["O", 0.8381, 0.0944, 0.0724], ["O", 0.8707, 0.6435, 0.15], ["N", 0.9826, 0.3119, 0.078], ["Si", 0.3158, 0.303, 0.0484], ["Mg", 0.95, 0.3863, 0.3972], ["Si", 0.0457, 0.0189, 0.2455], ["N", 0.0277, 0.5166, 0.5235], ["O", 0.0015, 0.1339, 0.3213], ["Mg", 0.6993, 0.5157, 0.6109], ["O", 0.1125, 0.1353, 0.8618], ["Si", 0.5529, 0.893, 0.1373], ["N", 0.1252, 0.995, 0.55], ["N", 0.3745, 0.5199, 0.588], ["Mg", 0.9651, 0.0922, 0.4815], ["N", 0.9301, 0.9292, 0.219], ["O", 0.9732, 0.327, 0.8529], ["O", 0.5363, 0.0318, 0.1407], ["Si", 0.7862, 0.914, 0.5012], ["N", 0.4254, 0.9981, 0.8779], ["O", 0.9273, 0.9151, 0.5012], ["O", 0.6594, 0.6615, 0.2811], ["O", 0.3178, 0.1312, 0.7288], ["O", 0.8941, 0.1113, 0.8486], ["Mg", 0.2916, 0.2529, 0.3202], ["Si", 0.8689, 0.2828, 0.6368], ["O", 0.6862, 0.8564, 0.1126], ["O", 0.8184, 0.3096, 0.29], ["Si", 0.2103, 0.486, 0.9471], ["Mg", 0.9041, 0.2045, 0.193], ["Mg", 0.6216, 0.661, 0.85], ["Si", 0.7307, 0.4149, 0.2983], ["Mg", 0.0404, 0.8833, 0.863], ["Mg", 0.1243, 0.1979, 0.0258], ["Si", 0.465, 0.862, 0.8898], ["O", 0.1906, 0.7036, 0.7219], ["O", 0.9762, 0.6752, 0.3524], ["Si", 0.9369, 0.5789, 0.2565], ["O", 0.5764, 0.8233, 0.8147], ["Si", 0.0377, 0.8803, 0.5828], ["O", 0.8267, 0.518, 0.3376], ["O", 0.978, 0.8637, 0.7082], ["Mg", 0.6196, 0.303, 0.7617], ["O", 0.5238, 0.0443, 0.6578], ["O", 0.747, 0.8368, 0.3957], ["Mg", 0.6861, 0.0339, 0.7267], ["Mg", 0.545, 0.1197, 0.2863], ["N", 0.2176, 0.3371, 0.1681], ["O", 0.7275, 0.8877, 0.6269], ["N", 0.3271, 0.5609, 0.9884], ["Mg", 0.4578, 0.1094, 0.5143], ["Mg", 0.4169, 0.6738, 0.0846], ["O", 0.8433, 0.4892, 0.9752], ["Mg", 0.3299, 0.6835, 0.521], ["Mg", 0.4973, 0.4196, 0.1959], ["N", 0.0661, 0.0557, 0.1028], ["O", 0.365, 0.8104, 0.6478], ["N", 0.4632, 0.2805, 0.2947], ["N", 0.4913, 0.7401, 0.4463], ["Si", 0.3195, 0.3933, 0.5433], ["Si", 0.4466, 0.0869, 0.7655], ["N", 0.4612, 0.4448, 0.8143], ["Si", 0.4463, 0.868, 0.3813], ["O", 0.5593, 0.5776, 0.9912], ["Mg", 0.3442, 0.3053, 0.7944], ["Mg", 0.1885, 0.1527, 0.622], ["N", 0.4799, 0.8187, 0.2428], ["Si", 0.7316, 0.1793, 0.5169], ["Si", 0.0904, 0.6433, 0.7953], ["O", 0.1605, 0.9762, 0.3117], ["O", 0.2, 0.9108, 0.808], ["Mg", 0.508, 0.1174, 0.9884], ["O", 0.7771, 0.2731, 0.9509], ["Mg", 0.714, 0.5555, 0.0793], ["Mg", 0.9114, 0.6511, 0.9738], ["O", 0.8614, 0.2527, 0.4924], ["Mg", 0.2573, 0.0521, 0.8871], ["N", 0.8526, 0.4239, 0.6554], ["Mg", 0.8378, 0.7563, 0.7126], ["O", 0.1435, 0.515, 0.8194], ["O", 0.632, 0.4188, 0.4032], ["N", 0.7438, 0.2012, 0.6636], ["O", 0.205, 0.6292, 0.4044], ["Mg", 0.7626, 0.67, 0.4162], ["O", 0.9122, 0.9023, 0.9744], ["O", 0.9708, 0.6168, 0.7279], ["Si", 0.5325, 0.3105, 0.4182], ["O", 0.7815, 0.0533, 0.4772], ["O", 0.5016, 0.994, 0.3964], ["O", 0.7794, 0.7211, 0.8779], ["O", 0.5694, 0.6207, 0.6909], ["N", 0.0381, 0.4736, 0.2566], ["Si", 0.9999, 0.1927, 0.8072], ["O", 0.4308, 0.3005, 0.5231], ["O", 0.4864, 0.8288, 0.0265], ["N", 0.6111, 0.1923, 0.4458], ["Mg", 0.2183, 0.4947, 0.3038], ["O", 0.6656, 0.4374, 0.1803], ["O", 0.0821, 0.7578, 0.5323], ["Mg", 0.0887, 0.4002, 0.6908], ["O", 0.3161, 0.161, 0.029], ["Si", 0.7869, 0.1293, 0.942], ["O", 0.1034, 0.5089, 0.0396], ["N", 0.0052, 0.221, 0.662], ["Si", 0.8934, 0.3591, 0.9696], ["O", 0.5837, 0.4089, 0.6381], ["N", 0.2344, 0.3428, 0.9305], ["Si", 0.9378, 0.9853, 0.0836], ["Si", 0.9142, 0.5496, 0.6118], ["N", 0.4508, 0.3607, 0.0419], ["O", 0.2868, 0.1165, 0.4506]]}, "structure_after_r2scan": {"lattice_angstrom": [[11.12, 0.001, -0.005], [0.001, 11.868, -0.325], [-0.005, -0.325, 11.791]], "sites_fractional": [["Mg", 0.83, 0.8283, 0.2389], ["Si", 0.2719, 0.8076, 0.7565], ["Si", 0.4838, 0.5168, 0.687], ["O", 0.3542, 0.7789, 0.8665], ["O", 0.3141, 0.8707, 0.4377], ["Si", 0.4536, 0.4882, 0.9506], ["Mg", 0.543, 0.7996, 0.6673], ["O", 0.2295, 0.393, 0.4175], ["Si", 0.5037, 0.6642, 0.2942], ["Si", 0.0872, 0.6706, 0.441], ["O", 0.2338, 0.3298, 0.6349], ["Si", 0.2345, 0.9868, 0.4441], ["O", 0.0454, 0.7101, 0.895], ["O", 0.5091, 0.2015, 0.8049], ["Si", 0.0882, 0.4222, 0.1293], ["N", 0.6648, 0.0528, 0.9384], ["Mg", 0.7337, 0.8808, 0.9543], ["O", 0.4163, 0.5609, 0.2452], ["N", 0.7941, 0.6083, 0.563], ["O", 0.8584, 0.1101, 0.0838], ["O", 0.8753, 0.6589, 0.1515], ["N", 0.9836, 0.3237, 0.0831], ["Si", 0.3222, 0.3166, 0.0378], ["Mg", 0.0247, 0.4096, 0.4012], ["Si", 0.0934, 0.0402, 0.2346], ["N", 0.0447, 0.5523, 0.4991], ["O", 0.0609, 0.1627, 0.307], ["Mg", 0.7255, 0.453, 0.5552], ["O", 0.0897, 0.1373, 0.8815], ["Si", 0.5481, 0.8811, 0.1477], ["N", 0.1124, 0.0002, 0.5319], ["N", 0.3649, 0.5253, 0.5944], ["Mg", 0.969, 0.0575, 0.421], ["N", 0.9525, 0.9684, 0.2367], ["O", 0.9519, 0.3265, 0.8578], ["O", 0.5192, 0.0151, 0.1557], ["Si", 0.7588, 0.8931, 0.5086], ["N", 0.4135, 0.0028, 0.8859], ["O", 0.9022, 0.9262, 0.5046], ["O", 0.6386, 0.6316, 0.2584], ["O", 0.3027, 0.1318, 0.7434], ["O", 0.8626, 0.1173, 0.8471], ["Mg", 0.2805, 0.2732, 0.299], ["Si", 0.8858, 0.2596, 0.6131], ["O", 0.6901, 0.8537, 0.128], ["O", 0.8636, 0.3282, 0.3224], ["Si", 0.2055, 0.4877, 0.9367], ["Mg", 0.9257, 0.2244, 0.2068], ["Mg", 0.6215, 0.6671, 0.862], ["Si", 0.7568, 0.4159, 0.3031], ["Mg", 0.021, 0.8713, 0.8578], ["Mg", 0.1266, 0.2103, 0.0304], ["Si", 0.459, 0.8711, 0.8989], ["O", 0.1889, 0.6991, 0.7168], ["O", 0.9893, 0.7041, 0.3387], ["Si", 0.942, 0.5973, 0.2572], ["O", 0.5832, 0.834, 0.8368], ["Si", 0.0227, 0.8941, 0.58], ["O", 0.8273, 0.5387, 0.3271], ["O", 0.9611, 0.8669, 0.701], ["Mg", 0.6055, 0.3271, 0.7565], ["O", 0.5207, 0.0227, 0.6763], ["O", 0.7423, 0.8254, 0.3877], ["Mg", 0.6789, 0.0849, 0.7627], ["Mg", 0.5247, 0.1039, 0.2955], ["N", 0.2246, 0.3551, 0.1558], ["O", 0.71, 0.8289, 0.6158], ["N", 0.3241, 0.5659, 0.976], ["Mg", 0.4837, 0.0656, 0.5225], ["Mg", 0.4038, 0.6847, 0.0714], ["O", 0.832, 0.4905, 0.9862], ["Mg", 0.3386, 0.6824, 0.5297], ["Mg", 0.5093, 0.4047, 0.1923], ["N", 0.0989, 0.0521, 0.0924], ["O", 0.3645, 0.8155, 0.6521], ["N", 0.4639, 0.2716, 0.2856], ["N", 0.4951, 0.7211, 0.4323], ["Si", 0.3094, 0.4024, 0.5397], ["Si", 0.4359, 0.0839, 0.7739], ["N", 0.4672, 0.4444, 0.8108], ["Si", 0.4453, 0.8453, 0.377], ["O", 0.5603, 0.5866, 0.9974], ["Mg", 0.3431, 0.3055, 0.7857], ["Mg", 0.188, 0.1498, 0.6167], ["N", 0.4626, 0.7945, 0.2334], ["Si", 0.7186, 0.1544, 0.5271], ["Si", 0.0864, 0.6365, 0.7843], ["O", 0.2044, 0.9928, 0.3066], ["O", 0.1841, 0.9094, 0.8032], ["Mg", 0.4964, 0.105, 0.0127], ["O", 0.7667, 0.2747, 0.9779], ["Mg", 0.707, 0.5595, 0.1079], ["Mg", 0.9088, 0.6439, 0.9757], ["O", 0.862, 0.1775, 0.4884], ["Mg", 0.2357, 0.0492, 0.8929], ["N", 0.9109, 0.397, 0.591], ["Mg", 0.8246, 0.7299, 0.7017], ["O", 0.1376, 0.5113, 0.8112], ["O", 0.6479, 0.4032, 0.4029], ["N", 0.7399, 0.2224, 0.6592], ["O", 0.2238, 0.6542, 0.3969], ["Mg", 0.7087, 0.6669, 0.4236], ["O", 0.9145, 0.9107, 0.991], ["O", 0.9648, 0.6053, 0.7126], ["Si", 0.5312, 0.3015, 0.4113], ["O", 0.7029, 0.0186, 0.5312], ["O", 0.5112, 0.966, 0.3877], ["O", 0.7863, 0.7234, 0.8775], ["O", 0.5443, 0.6408, 0.7146], ["N", 0.0537, 0.5, 0.2491], ["Si", 0.9821, 0.1909, 0.8145], ["O", 0.4286, 0.323, 0.5086], ["O", 0.4794, 0.833, 0.0294], ["N", 0.6022, 0.1827, 0.4463], ["Mg", 0.2471, 0.5194, 0.2969], ["O", 0.6889, 0.4137, 0.1841], ["O", 0.083, 0.7791, 0.5294], ["Mg", 0.0744, 0.3797, 0.7103], ["O", 0.3244, 0.177, 0.0288], ["Si", 0.7792, 0.1363, 0.9671], ["O", 0.0937, 0.5135, 0.0271], ["N", 0.0104, 0.2073, 0.6766], ["Si", 0.8828, 0.3629, 0.9821], ["O", 0.5911, 0.4312, 0.638], ["N", 0.233, 0.3469, 0.9224], ["Si", 0.9541, 0.9994, 0.0928], ["Si", 0.9262, 0.5455, 0.5829], ["N", 0.46, 0.3745, 0.0335], ["O", 0.3132, 0.0978, 0.4859]]}, "run_times": ["r²SCAN and HSE06 on the channel's crystal in our DFT code (4 atoms): 11 s on 16 vCPUs (Intel Xeon).", "melt, quench and vibrations of the glass with PET-MAD, 6 runs (129 atoms): 1,989 to 4,084 s each on 4 vCPUs (AMD EPYC).", "r²SCAN relaxation of the glass in our DFT code, 6 runs (129 atoms): 101 to 520 s each on 16 vCPUs (AMD EPYC, Intel Xeon).", "levels of the glass in our DFT code, once with HSE06 and twice with dielectric-dependent PBE0, 6 runs (129 atoms): 189 to 385 s each on 16 vCPUs (AMD EPYC, Intel Xeon).", "melt and quench of the insulator on the channel with PET-MAD, 10 runs (314 atoms): 998 to 2,123 s each on 16 vCPUs (AMD EPYC, Intel Xeon).", "r²SCAN relaxation of the stack in our DFT code, 10 runs (404 atoms): 343 to 2,618 s each on 16 vCPUs (AMD EPYC, Intel Xeon)."]}